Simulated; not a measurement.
{"film": "amorphous Ga–Zn oxide (Ga:Zn = 1:1)", "defect": "one H in an oxygen vacancy", "method": "Plane-wave PAW DFT in VASP 6.6.1, with the potentials In_d, Ga_d_GW, Zn, O and H, at 450 eV, in a periodic amorphous cell of about 72 metal atoms, made self-consistent at the one k-point (¼, ¼, ¼). Each run begins with a rough one in PBEsol, which in a charged cell gives a BRMIX warning, as it starts from neutral atoms. Every run is a single point at a structure that r²SCAN relaxed in our DFT code, in a cell that a learned potential had quenched. A defect's structure is a minimum from a search about one site. It needn't be the lowest there, nor its charge the stable one. The cell has one defect for about 100 O, and a uniform background cancels any charge. Its O are matched to the perfect film's by the least movement, which also names any vacant site, and a distance from the defect is from the nearest of that site and its H. r²SCAN and LAK are meta-GGAs, and HSE06 is a screened hybrid. A shift is a core electron's binding energy, as XPS sees it, less its element's mean in the perfect cell. An initial-state shift has no hole, and is that of the depth of r²SCAN's 1s level, for the metals too. A shift with the hole comes from the cost in total energy of taking an electron from one atom's O 1s, In 3d, Ga 2p or Zn 2p shell and out of the cell, while the valence electrons relax, without spin, and the atoms and the other core electrons are held. That cost less the 1s level's depth is set against its mean over eight O, or two atoms of that metal, drawn at random from the perfect cell, and the difference is added to the initial-state shift. A defect's cell is aligned with the perfect one on the levels of the half of the atoms that lie furthest from the defect. The atoms described are any hydroxyl's O, the nearest metal to any H on metal and, where electrons are trapped, the nearby metal or pair of metals whose spheres gain most s electrons in r²SCAN. Beside an H, those must also match the metals that hold the electrons in our DFT code. If that leaves no O or no metal, the most changed one is added, which is that within 4 Å whose 1s level the defect moves most, up or down. In, Ga and Zn count as bonded to O within 2.65, 2.35 and 2.5 Å, and to H within 2.45, 2.2 and 2.25, and H to O within 1.3.", "film's_making": "The film is modelled by 8 cubic, periodic and stoichiometric cells of 162 atoms, with no surface and no hydrogen of their own. A learned potential cooled each from a melt, at 10 K/ps from 1,900 to 700 K, at no pressure. r²SCAN relaxed the cells to zero pressure, though a cube keeps a shear stress of about 1 GPa, and aged them: it put a vacancy (neutral, and +2) or a proton at each O, or a hydride beside each metal atom, relaxed, undid that and relaxed again, and kept any form that was over 0.04 eV lower with no O–O or metal–metal bond. A wider search can still find lower ones. A sputtered or ALD film isn't made so, and its structure may differ.", "known_errors": "An initial-state shift can have the wrong sign beside a defect: in our first 450 or so defects, r²SCAN's hole added 0.4 to 1.0 eV at a hydroxyl, and took 0.3 to 1.0 eV from a metal with trapped electrons, 0.2 ± 0.1 from a hydride's metal and 0.1 ± 0.2 from an O beside a vacancy. Beside a charged defect that was alone, with no free carriers, the shifts would be roughly 0.2 eV higher for each positive charge and lower for each negative one, which can be 100% of them, and that isn't added. The few drawn atoms leave the zero of the shifts with a hole unsure by about 0.04 eV, or 8% of a shift of 0.5 eV. In five defects' cells, a cutoff of 600 eV or four k-points moved r²SCAN's shifts by at most 0.01 eV, or 2% of their mean size. Between gases, such shifts were within about 5% of those of PySCF with all electrons, though each metal had only two or three gases. No larger cell was tried, and no second code has repeated a film.", "lab_check": "Against hydroxyls' measured O 1s shifts in eight crystalline hydroxides and oxyhydroxides, r²SCAN's were 14% (0.16 eV) off on average, mostly too small, which passes our bar of 25%. LAK's and HSE06's were 12% off. In amorphous InGaZnO₄, ZnGa₂O₄ and ZnAl₂O₄, seven separations of O 1s from a metal's line, less the same in that metal's own oxide, were 92% (0.23 eV) off in r²SCAN, which misses that bar, though the sources themselves scatter by 0.1 to 0.3 eV. The shifts of metal–metal bonds in GaSe and InSe had the right sign and were 33% too small, but are too few for a test. No shift at a vacancy or a hydride was checked.", "series": "XPS shifts: single H atoms in oxygen vacancies in amorphous Ga–Zn oxide (Ga:Zn = 1:1)", "cell": {"name": "cell 1, site 151", "atoms_with_no_defect": "Ga36 Zn36 O90", "side_Å": 12.61, "film's_density_g/cm³": 5.17}, "charge": "+1", "hydrogen_is": "H on metal", "metals_about_the_vacant_site_in_the_perfect_film": "Ga2Zn2", "atoms_within_4_Å_of_the_defect_or_described_below,_by_their_numbers_in_this_cell,_xyz_in_Å": "the vacant site: -0.13 0.10 0.28; H 161: 0.00 0.00 0.00; Ga 15: -0.30 -1.58 -0.23; Zn 56: 1.51 0.80 -0.65; Ga 29: -1.52 1.88 -0.81; O 132: 0.71 -2.21 1.17; O 145: 0.20 2.13 -1.54; Zn 45: -1.11 1.34 2.44; O 77: -1.59 2.34 0.94; O 107: -2.44 0.35 -1.21; O 130: 0.83 1.28 2.76; O 113: 0.34 -2.28 -1.81; Zn 59: 1.39 -0.91 2.59; O 76: 2.34 -0.32 -1.97; O 119: -1.87 -2.46 -0.61; O 106: 2.69 1.72 0.43; O 151: -0.32 -1.18 3.48; Zn 60: 0.35 1.22 -3.31; Zn 36: 2.05 2.68 1.89; Ga 18: 2.02 -2.08 -2.43; Ga 27: -4.03 -0.06 -0.33", "atoms": [{"line": "O 1s of atom 77", "is": "the most changed O within 4 Å", "neighbours_(and_how_many_O_each_metal_has)": "Ga at 1.81 Å (4 O), Zn at 1.86 Å (3 O), Zn at 1.96 Å (4 O)", "from_the_defect_Å": 2.75, "in_the_perfect_film": "Ga at 1.81 Å (4 O), Zn at 1.92 Å (4 O), Zn at 1.93 Å (4 O)", "moved_from_there_Å": 0.14, "initial-state_shift_in_r²SCAN_eV": 0.1, "of_which_the_change_from_the_perfect_film_eV": 0.24, "shift_with_the_hole_eV": {"r²SCAN": 0.2, "LAK": 0.21, "HSE06": 0.19}}, {"line": "Ga 2p of atom 15", "is": "the nearest metal to an H on metal", "neighbours": "O at 1.83, 1.83 and 1.84 Å; H at 1.63 Å; nearest metal Ga at 2.79 Å", "from_the_defect_Å": 1.63, "in_the_perfect_film": "O at 1.83, 1.83, 1.84 and 1.85 Å; nearest metal Ga at 2.79 Å", "moved_from_there_Å": 0.13, "initial-state_shift_in_r²SCAN_eV": 0.2, "of_which_the_change_from_the_perfect_film_eV": 0.4, "shift_with_the_hole_eV": {"r²SCAN": 0.03, "LAK": 0.01, "HSE06": 0.05}}], "other_atoms_within_4_Å": {"columns": "the atom (and its neighbours), its distance from the defect in Å, its initial-state shift in r²SCAN, and the change in that from the perfect film, in eV", "rows": ["Zn 56 (3 O and 1 H, was 4 O) 1.83 0.43 0.56", "Ga 29 (4 O) 2.51 0.23 0.16", "O 132 (Ga2Zn) 2.60 0.06 0.05", "O 145 (GaZn3) 2.64 1.01 0.21", "Zn 45 (3 O, was 4 O) 2.67 0.72 0.36", "O 107 (Ga2Zn) 2.75 0.02 0.01", "O 130 (GaZn3) 2.90 0.32 0.12", "O 113 (Ga3) 2.93 -0.43 0.01", "Zn 59 (4 O) 2.94 0.23 0.01", "O 76 (GaZn2) 3.07 -0.34 0.07", "O 119 (Ga2Zn) 3.15 -0.39 0.01", "O 106 (Zn3) 3.22 -0.94 0.14", "O 151 (GaZn2) 3.45 -0.32 -0.16", "Zn 60 (4 O) 3.55 0.10 0.04", "Zn 36 (4 O) 3.75 -0.25 0.08", "Ga 18 (4 O) 3.79 -0.35 -0.03", "Ga 27 (4 O) 3.95 -0.10 0.00"]}, "initial-state_shifts_in_r²SCAN_of_the_cell's_89_O": {"mean_change_from_the_perfect_film_of_the_10_within_4_Å_eV": 0.07, "greatest_eV": {"here": 1.02, "at_the_same_sites_in_the_perfect_film": 0.8}, "number_over_+0.8_eV": {"here": 2, "at_the_same_sites_in_the_perfect_film": 1}}, "rough_addition_to_the_shifts_beside_the_defect_if_it_were_alone,_with_no_background_or_free_carriers,_as_a_point_charge_in_the_film's_calculated_static_permittivity_eV": 0.24, "mean_seconds_for_one_hole_on_16_vCPUs,_with_the_last_two_starting_from_r²SCAN's_orbitals": {"the start in PBEsol": 256, "r²SCAN": 314, "LAK": 366, "HSE06": 2750}, "run_times": ["r²SCAN ground state, with core levels and field gradients, in VASP, 2 runs (162 atoms): 520 to 800 s each on 16 vCPUs (AMD EPYC).", "single points with a core hole in r²SCAN, then LAK, then HSE06, in VASP, 2 runs (162 atoms): 3,083 to 4,296 s each on 16 vCPUs (AMD EPYC, Intel Xeon).", "LAK ground state, with core levels and field gradients, in VASP (162 atoms): 891 s on 16 vCPUs (AMD EPYC).", "HSE06 ground state, with core levels and field gradients, in VASP (162 atoms): 3,915 s on 16 vCPUs (AMD EPYC)."]}